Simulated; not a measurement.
{"formula": "BaCa2MoO6", "space_group": "R-3", "property": "relaxed structure and formation energy", "method": {"name": "r²SCAN", "program": "dft", "known_error": "On oxides and halides in our tests, it missed measured formation enthalpies by 0.07 eV per atom and volumes by 1% on average. Its competing phases and elements may have used any of our builds. Put on one zero, their energies agreed within 0.13 meV per atom in nine of ten, but about one magnetic run in fifty ended in another state."}, "notes": ["A learned potential took the relaxation's first steps, and DFT finished it. No distortion of lower symmetry was looked for, except any that an order of spins or orbitals brings, so the crystal may be unstable against one.", "The hull is built from a list of measured and predicted phases of these elements, in the same method. Most of those were relaxed by a learned potential and then loosely by DFT, which in a few left the potential's cell as it was.", "In our tests the cohesive energies of 22 transition metals missed by 0.4 eV per atom on average, and a compound carries its elements' errors in proportion.", "The formation energy is relative to bcc Ba, fcc Ca, bcc Mo and O₂ molecules.", "Our list of phases has no other structure of this formula, so none was compared.", "The gap in r²SCAN is typically 20 to 30% too narrow, by our tests."], "structure": {"cell": {"a": 5.609, "c": 18.246}, "sites": [["Ba", "3a", 0, 0, 0], ["Ca", "6c", 0, 0, 0.191], ["Mo", "3b", 0, 0, 0.5], ["O", "18f", 0.0267, 0.4045, 0.2254]], "relaxed_in": "r²SCAN", "before_relaxation": {"source": "a calculated one from the Alexandria database", "space_group": "R-3", "cell": {"a": 5.679, "c": 18.452}, "sites": [["Ba", "3a", 0, 0, 0], ["Ca", "6c", 0, 0, 0.1906], ["Mo", "3b", 0, 0, 0.5], ["O", "18f", 0.0261, 0.4016, 0.2256]]}}, "values": {"formation_energy_eV_per_atom": -2.826, "energy_above_hull_meV_per_atom": 118, "cohesive_energy_eV_per_atom": 5.71, "band_gap_eV": 2.99, "gap_is_direct": false, "least_direct_gap_eV": 3.04, "density_g_per_cm3": 4.1, "volume_Å3_per_atom": 16.57, "magnetic_order": "none", "dimensions_of_bonding": 3, "is_polar": false, "nearest_neighbours_Å": {"Mo–O": 1.93, "Ca–O": 2.29, "Ba–O": 2.7}, "neighbours": {"Ba": "6 O at 2.70 Å", "Ca": "6 O (3 at 2.29 and 3 at 2.39 Å)", "Mo": "6 O at 1.93 Å [MoO₆ octahedron]", "O": "1 Mo at 1.93 Å, 2 Ca at 2.29 and 2.39 Å and 1 Ba at 2.70 Å"}, "shortest_distances_of_other_pairs_Å": {"Ca–Mo": 3.27, "Ca–Ca": 3.36, "Ba–Ca": 3.49}, "lowest_mixture_of_other_formulas": [{"formula": "Ca3MoO6", "space_group": "R-3", "share_of_atoms": 0.5, "formation_energy_eV_per_atom": -2.941, "structure_is_from": "Alexandria"}, {"formula": "Ba2CaMoO6", "space_group": "Fm-3m", "share_of_atoms": 0.5, "formation_energy_eV_per_atom": -2.948, "structure_is_from": "the Materials Project"}], "energy_above_that_mixture_meV_per_atom": 118}, "notes_on_the_results": {"notes": ["Through its 6 O, Ba shares faces with 2 Ca, and corners with 6 Ca and 6 Mo. Through its 6 O, Ca shares a face with 1 Ba, edges with 3 Ca and 3 Mo, and corners with 3 Ba. Through its 6 O, Mo shares edges with 6 Ca, and corners with 6 Ba.", "No moments survive from a start with parallel spins.", "The band gap is indirect, from a point near k = (0.39, 0.07, 0.28) to the zone-boundary point k = (0, 0.5, 1). The least direct gap lies at the zone-boundary point k = (0, 0.5, 1). Here k is in the reciprocal axes of the conventional cell."]}, "run_times": {"relaxation_and_ground_state": ["The learned potential PET-MAD, first guess at the structure, which DFT may not use (10 atoms): 14 s on 4 vCPUs (AMD EPYC).", "r²SCAN single point, 2 runs (10 atoms): 11 s (4×4×4 k-mesh, spin-polarised) and 13 s (245 k-points) on 4 vCPUs (AMD EPYC).", "r²SCAN relaxation (10 atoms, 4×4×4 k-mesh, 4 steps): 13 s on 4 vCPUs (AMD EPYC).", "r²SCAN single point with band energies, 3 runs (10 atoms, 4×4×4 k-mesh): from 7 s (bands at 15 k-points) to 14 s (bands at 72 k-points) on 4 vCPUs (AMD EPYC), summing to 29 s.", "Together these used 5.3 vCPU-minutes."]}}